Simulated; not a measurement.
{"step": "SiI2N(C(CH3)(NCH(CH3)2))(CH(CH3)2)* → SiIN(C(CH3)(NCH(CH3)2))(CH(CH3)2)* + I*", "face": "NiSi(010)", "about": "Part of a network of reactions for the thermal atomic layer deposition of NiSi on itself. The slab was cut from the crystal at rev-vdW-DF2's lattice (a = 5.156, b = 3.364, c = 5.600 Å), and is 6.7 Å thick, with its lowest 40% of atoms held and Ni and Si outermost. In rev-vdW-DF2 its surface energy is 16% above that of the lowest face that was tried, (111), at chemical potentials midway between those of the film's equilibria with its two neighbouring solids. In rev-vdW-DF2's tests of this slab with Cl, CO and an adatom, a finer k-mesh than the energies' moved an energy of adsorption by up to 0.01 eV (0.9%), a wider cell (where the site was the same) by 0.05 eV (3.9%), and more held layers by 0.03 eV (2.3%), where the percentages are of those energies' mean size. Large adsorbates in the wide cell also shift the top atoms sideways, by up to 0.5 Å, which those tests don't cover. ", "method": "Plane-wave PAW DFT in our DFT code. rev-vdW-DF2 made the structures and vibrations, from starts that learned potentials proposed, and r²SCAN+rVV10, optB88-vdW and RPBE are single points on those structures. optB88-vdW is close kin to rev-vdW-DF2, so their agreement shows little, and RPBE has no dispersion, so it binds large fragments too weakly. A star marks what is adsorbed. Each fragment is alone in its cell on a clean face, where a film that grows is crowded and rough. Energies are electronic, with no zero-point energy unless they say so. The slab is Ni60Si60, with its lowest 48 atoms held, in a cell of 1.73 nm² by 25 Å, with a dipole correction. Its k-mesh is 2×2 shifted for structures and 3×3 shifted for energies, which are extrapolated from a Gaussian smearing of 0.2 eV. Each energy had a search for lower electronic states. rev-vdW-DF2's also tested for a magnet, and the other methods have spin only where it found one. Wavenumbers are with the slab held still, so by the reduced mass the stretch of a bond to one of its atoms is too low, by up to about half where that atom is much the lighter. Reactants and products are each at their lowest found, and apart, from runs that aren't among those timed here. Atoms count as bonded within 1.22 times the sum of their covalent radii plus 0.1 Å, and hollows of different stacking aren't told apart.", "search": "The learned potential PET-MAD began 18 scans and 40 guesses with the bonds half made, and refined the lowest, which it also tried at 24 other places. Another learned potential climbed from 32 copies of the lowest tops. DFT tried 4 of the lowest paths, and a lower one may exist. Moves between sites and conformers are taken to be faster than the step. One calculator jumped between all these structures, which is the likely cause of any warning on its trajectory's energy.", "known_errors": ["Against 15 barriers of small molecules on Ru, Rh, Ir and NiAl, derived from measurements (three are those of functionals that match molecular beams, one of them RPBE), the mean absolute error was 0.41 eV (46% of the mean size) in rev-vdW-DF2, 0.50 (55%) in r²SCAN+rVV10, 0.35 (39%) in optB88-vdW and 0.16 (18%) in RPBE. On average rev-vdW-DF2 put the 7 from the gas 0.56 eV (77%) too low, the 5 splittings on the surface 0.29 eV (31%) too low and the 3 recombinations 0.28 eV (22%) too high. In rev-vdW-DF2, 29 differences between them of over 0.2 eV (0.87 on average) were 58% off, and 86% had the right sign. So rev-vdW-DF2 missed our pass mark (0.2 eV and 25%, with differences under 50% off and 85% right in sign). RPBE met it. Trends between faces are barely tested. No measured case had a halogen, a precursor or a large ligand, or was on Mo or a silicide.", "A random 162 steps were searched again on PET-MAD alone, about three times as hard and from another seed. In rev-vdW-DF2 its top was over 0.1 eV lower (about 14% of a typical barrier) in 24, and that much higher in 11. Only 10 of the lower ones were converged saddles that lead to the products, and those were at most 0.5 eV lower.", "As a test of the program alone, VASP made r²SCAN+rVV10 single points on the same structures for 1099 steps of smaller fragments without spin. Its barriers differed from our DFT code's by a mean 0.004 eV (0.6% of their mean size), and by at most 0.03."], "outcome": "The top is a saddle that was converged on DFT's forces, with a negative curvature along its mode. DFT relaxations from its two sides gave the structures before and after it. Those could stop at 0.05 eV/Å, so either may be a shelf and no true minimum.", "top_above_the_reactants_eV": {"rev-vdW-DF2": 0.05, "r²SCAN+rVV10": 0.11, "optB88-vdW": 0.1, "RPBE": 0.03, "range": "0.08 eV, of values near zero (0.06 eV without RPBE)"}, "reaction_energy_eV": {"rev-vdW-DF2": -0.74, "r²SCAN+rVV10": -0.77, "optB88-vdW": -0.61, "signs": "agree"}, "rates": {"about": "By transition-state theory, at kT/h over the highest in free energy of the top and the two sides, with no tunnelling, diffusion or count of equivalent paths. Where two fragments meet, a constant is per site, and is to be multiplied by both coverages. The adsorbate's atoms vibrate harmonically on a rigid slab, with imaginary modes and those under 50 cm⁻¹ raised to that, which understates the entropy of what is loosely bound.", "°C": [200, 300, 400], "forward": {"rev-vdW-DF2_zero_point_change_to_the_top_eV": -0.02, "rev-vdW-DF2_prefactor_over_the_top_at_300_°C_per_s": "8.0e+12", "log10_rate_constant_per_s": {"rev-vdW-DF2": [12.5, 12.6, 12.7], "r²SCAN+rVV10": [12.0, 12.2, 12.3], "optB88-vdW": [12.1, 12.3, 12.4], "RPBE": [12.8, 12.8, 12.9], "range": [0.8, 0.6, 0.6], "range_without_RPBE": [0.5, 0.4, 0.4]}}, "backward": {"rev-vdW-DF2_zero_point_change_to_the_top_eV": -0.02, "rev-vdW-DF2_prefactor_over_the_top_at_300_°C_per_s": "1.1e+12", "log10_rate_constant_per_s": {"rev-vdW-DF2": [3.7, 5.2, 6.2], "r²SCAN+rVV10": [2.8, 4.4, 5.6], "optB88-vdW": [4.6, 5.9, 6.8], "RPBE": [0.8, 2.8, 4.2], "range": [3.8, 3.1, 2.6], "range_without_RPBE": [1.8, 1.5, 1.2]}}}, "in_rev-vdW-DF2": {"apart": {"SiI2N(C(CH3)(NCH(CH3)2))(CH(CH3)2)*": "C to 1 Si; N to 1 Si; Si to 1 Si; I to 1 Ni", "SiIN(C(CH3)(NCH(CH3)2))(CH(CH3)2)*": "N to 1 Si; Si to 2 Si; I to 1 Ni", "I*": "I to 1 Ni and 2 Si"}, "along_the_path": {"before": {"eV_against_the_top_on_the_structures_mesh": -0.05, "parting_Si28–I30_Å": 2.64, "bonded": "C to 1 Si; N to 1 Si; Si to 1 Si; I to 1 Ni (×2)"}, "top": {"eV_against_the_top_on_the_structures_mesh": 0.0, "parting_Si28–I30_Å": 3.01, "bonded": "C to 1 Si; N to 1 Si; Si to 1 Si; I to 1 Ni (×2)"}, "after": {"eV_against_the_top_on_the_structures_mesh": -0.87, "parting_Si28–I30_Å": 5.05, "bonded": "C to 1 Si; N to 1 Si; Si to 2 Ni and 2 Si; I to 2 Ni (×2)"}}, "at_the_top": {"bonds_to_the_slab_Å": {"C5–Si(s)": [2.05], "N6–Si(s)": [1.77], "Si28–Si(s)": [2.3], "I29–Ni(s)": [2.73], "I30–Ni(s)": [2.67]}, "own_bonds_Å": {"C1–C5": 1.53, "C5–N6": 1.47, "N6–C7": 1.5, "C7–C9": 1.53, "C7–C13": 1.53, "C5–N17": 1.52, "N17–C18": 1.49, "C18–C20": 1.53, "C18–C24": 1.53, "N17–Si28": 1.73, "Si28–I29": 2.61, "Si28–I30": 3.01}, "bader_charge_e": -1.59, "bader_charges_e": {"C1": 0.02, "C5": 0.09, "N6": -1.37, "C7": 0.31, "C9": 0.02, "C13": 0.03, "N17": -1.41, "C18": 0.33, "C20": 0.01, "C24": 0.01, "Si28": 1.04, "I29": -0.32, "I30": -0.35}, "work_function_eV": {"clean": 5.02, "with_it": 4.35}, "d_band_centre_of_the_bonded_atoms_when_clean_eV": -1.77, "largest_move_of_a_slab_atom_Å": 0.5, "wavenumbers_cm-1": "68i 32 47 48 56 62 67 70 85 98 109 121 137 158 181 201 212 236 242 259 270 288 293 337 346 368 374 403 416 427 461 510 537 637 677 785 806 855 874 889 897 916 918 953 962 1021 1065 1071 1100 1113 1117 1124 1150 1162 1279 1292 1336 1344 1346 1355 1366 1367 1388 1411 1419 1422 1428 1430 1439 1443 1449 1454 1462 2790 2914 2925 2940 2943 2952 2978 2991 2993 2998 3001 3008 3013 3014 3020 3025 3035", "structure_Å": "C1 0.00 0.00 2.87; H2 -1.04 -0.35 2.93; H3 0.42 -0.04 3.88; H4 -0.02 1.05 2.53; C5 0.78 -0.88 1.89; N6 2.15 -0.43 1.63; C7 3.09 0.41 2.46; H8 3.68 0.93 1.68; C9 4.11 -0.41 3.26; H10 4.51 -1.24 2.66; H11 3.70 -0.81 4.20; H12 4.96 0.24 3.53; C13 2.51 1.53 3.32; H14 1.80 2.16 2.77; H15 2.04 1.17 4.25; H16 3.35 2.18 3.62; N17 0.73 -2.33 2.37; C18 1.46 -2.62 3.64; H19 1.98 -1.68 3.88; C20 2.52 -3.70 3.41; H21 2.05 -4.66 3.14; H22 3.20 -3.41 2.59; H23 3.12 -3.85 4.32; C24 0.54 -2.94 4.81; H25 -0.21 -2.16 4.96; H26 1.13 -3.04 5.74; H27 0.01 -3.90 4.65; Si28 -0.53 -3.34 1.77; I29 -2.90 -2.52 2.53; I30 -0.78 -6.18 2.73; Si(s) -0.33 -0.89 0.17; Si(s) 2.88 -0.88 0.09; Si(s) -0.34 -4.64 -0.12; Ni(s) -2.64 -1.25 0.13; Ni(s) -0.35 -6.90 0.20"}}, "notes": ["Whatever has over nine atoms other than H is in a wider cell than the rest. Each energy is taken against its own cell's clean slab."], "run_times": ["a search for a fragment's poses with the learned potential PET-MAD (150 atoms): 2,412 s on 16 vCPUs (Intel Xeon).", "a search for a step's saddles with the learned potential PET-MAD (150 atoms): 1,454 s on 16 vCPUs (AMD EPYC).", "rev-vdW-DF2 search for a saddle and its ends in our DFT code, with the learned potential PET-MAD choosing the steps, 2 runs (150 atoms): 2,752 to 4,839 s each on 16 vCPUs (Intel Xeon).", "rev-vdW-DF2 relaxation of a slab in our DFT code (120 atoms): 128 s on 16 vCPUs (Intel Xeon).", "rev-vdW-DF2 single point on a slab in our DFT code, with a search for lower electronic states, 3 runs (120 to 150 atoms): 95 to 934 s each on 16 vCPUs (Intel Xeon).", "r²SCAN+rVV10 single point on a slab in our DFT code, with a search for lower electronic states, 2 runs (120 to 150 atoms): 472 to 637 s each on 16 vCPUs (Intel Xeon).", "optB88-vdW single point on a slab in our DFT code, with a search for lower electronic states, 2 runs (120 to 150 atoms): 124 to 187 s each on 16 vCPUs (AMD EPYC, Intel Xeon).", "RPBE single point on a slab in our DFT code, with a search for lower electronic states, 2 runs (120 to 150 atoms): 119 to 261 s each on 16 vCPUs (Intel Xeon).", "searches for saddles and their ends with a learned potential, and not DFT (150 atoms): 43 s on one shared H100.", "rev-vdW-DF2 force constants of an adsorbate by finite differences in our DFT code, 5 runs (150 atoms): 1,100 to 3,607 s each on 16 vCPUs (AMD EPYC, Intel Xeon)."]}